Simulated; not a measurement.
{"formula": "BaIn2Te4", "space_group": "I422", "property": "infrared spectrum", "method": {"name": "r²SCAN+rVV10, from the harmonic vibrations at Γ and the Born charges, with the response to a field in r²SCAN", "program": "dft", "known_error": "In our tests of r²SCAN on 200 measured infrared and Raman lines of 41 crystals, half of the frequencies were within 1.6% and nine in ten within 7%, soft ones worst, but no intensity was compared with a measurement."}, "notes": ["Only a few kinds of bond are examined in naming a mode's motion, so it may also stretch others.", "The lines are at their harmonic, transverse frequencies. Stability away from Γ wasn't calculated. Intensities are areas, averaged over directions and for a mole of the formula as it's written. A relative one has the largest as 100, and is null where symmetry forbids the line. Brackets give the direction of the field that is absorbed. Only the main shares of the kinetic energy are given.", "The values leave out spin–orbit coupling.", "The remaining notes are on the crystal's structure and ground state.", "Without spin–orbit coupling, a narrow gap in r²SCAN+rVV10 of a compound of Sb, Te, Hg or Tl can be too wide as well as too narrow.", "With spin–orbit coupling a gap in r²SCAN+rVV10 is usually too narrow, so it needn't be nearer the real one than the gap without."], "structure": {"cell": {"a": 8.57, "c": 7.121}, "sites": [["Ba", "2a", 0, 0, 0], ["In", "4c", 0, 0.5, 0], ["Te", "8j", 0.32, 0.82, 0.25]], "relaxed_in": "r²SCAN+rVV10", "starting_structure": "a calculated one from the Materials Project"}, "values": {"infrared_active_lines": 8, "strongest_line_cm-1": 147, "its_intensity_km_per_mol": 441, "total_intensity_km_per_mol": 1027, "highest_polar_longitudinal_frequency_cm-1": 181, "lines": [{"frequency_cm-1": 31, "symmetry": "A2 (∥ c)", "relative_intensity": 0, "raman_active": false, "kinetic_energy": "Te 50%, Ba 46%"}, {"frequency_cm-1": 46, "symmetry": "E (⊥ c)", "relative_intensity": 1, "raman_active": true, "kinetic_energy": "Te 54%, In 46%"}, {"frequency_cm-1": 61, "symmetry": "E (⊥ c)", "relative_intensity": 2, "raman_active": true, "kinetic_energy": "Te 43%, Ba 38%, In 19%"}, {"frequency_cm-1": 72, "symmetry": "B1", "relative_intensity": null, "raman_active": true, "kinetic_energy": "Te 100%"}, {"frequency_cm-1": 82, "symmetry": "A2 (∥ c)", "relative_intensity": 8, "raman_active": false, "kinetic_energy": "Te 58%, Ba 38%"}, {"frequency_cm-1": 90, "symmetry": "B2", "relative_intensity": null, "raman_active": true, "kinetic_energy": "Te 62%, In 38%"}, {"frequency_cm-1": 99, "symmetry": "E (⊥ c)", "relative_intensity": 47, "raman_active": true, "kinetic_energy": "Te 46%, Ba 44%"}, {"frequency_cm-1": 113, "symmetry": "B1", "relative_intensity": null, "raman_active": true, "kinetic_energy": "Te 100%"}, {"frequency_cm-1": 132, "symmetry": "A1", "relative_intensity": null, "raman_active": true, "kinetic_energy": "Te 100%", "motion": "stretches In–Te"}, {"frequency_cm-1": 144, "symmetry": "E (⊥ c)", "relative_intensity": 6, "raman_active": true, "kinetic_energy": "Te 53%, In 45%", "motion": "stretches In–Te"}, {"frequency_cm-1": 147, "symmetry": "A2 (∥ c)", "relative_intensity": 100, "raman_active": false, "kinetic_energy": "In 66%, Te 33%", "motion": "stretches In–Te"}, {"frequency_cm-1": 167, "symmetry": "E (⊥ c)", "relative_intensity": 68, "raman_active": true, "kinetic_energy": "In 53%, Te 47%", "motion": "stretches In–Te"}, {"frequency_cm-1": 194, "symmetry": "B2", "relative_intensity": null, "raman_active": true, "kinetic_energy": "In 62%, Te 38%", "motion": "stretches In–Te"}]}, "ground_state": {"method": "r²SCAN+rVV10", "program": "dft", "energy_above_hull_meV_per_atom": 12, "magnetic_order": "none"}, "notes_on_the_results": {"notes": ["By symmetry, the optical modes are A1 + 2B1 + 2B2, seen in Raman spectra alone; 3A2, seen in infrared spectra alone; and 5E, seen in both Raman and infrared spectra.", "The Born charges, as means over directions and each element's atoms, are 2.79 for Ba, 2.80 for In and −2.10 for Te. A line's dipole needn't follow from the mean Born charges, since their principal values run from 2.27 to 3.77 for In and from −2.76 to −1.40 for Te.", "The remaining notes are on the crystal's structure and ground state.", "The crystal lies 12 meV per atom above another structure of this formula, one from the Materials Project in space group Cccm."]}, "run_times": {"this_property": ["r²SCAN+rVV10 finite-difference Γ-point phonons with their ground state (7 atoms, 5×5×5 k-mesh): 29 s on 16 vCPUs (AMD EPYC).", "r²SCAN DFPT permittivity and Born charges with their ground state (7 atoms, 5×5×5 k-mesh, further k-points of its own for the field's response): 23 s on 16 vCPUs (AMD EPYC).", "Together these used 14 vCPU-minutes."]}}